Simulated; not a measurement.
{"formula": "Mg7Zn5", "space_group": "C2/m", "property": "plasma frequency and Fermi velocity", "method": {"name": "r²SCAN", "program": "The DFT code and BoltzTraP2 26.3.1", "known_error": "In our tests on 28 metals, its plasma frequencies missed the measured ones by 13% in the median and were mostly too high, most of all in the magnets Fe and FeSn, at 1.7 and 2.6 times the measured."}, "notes": ["BoltzTraP2 interpolated the bands from 15445 irreducible k-points. The sums over the Fermi surface are at 300 K, without spin–orbit coupling. The plasma frequency is Drude's, unscreened. All electrons are taken to have one mean free path λ, which isn't calculated. Correlations that make electrons heavier are left out."], "structure": {"cell": {"a": 10.151, "b": 4.583, "c": 9.516, "beta": 94.11}, "sites": [["Mg", "2a", 0, 0, 0], ["Mg", "4i", 0.1784, 0, 0.7541], ["Mg", "4i", 0.3473, 0, 0.4963], ["Mg", "4i", 0.4796, 0, 0.7907], ["Zn", "2c", 0, 0, 0.5], ["Zn", "4i", 0.146, 0, 0.2876], ["Zn", "4i", 0.2846, 0, 0.0541]], "relaxed_in": "r²SCAN", "starting_structure": "a calculated one from the Alexandria database"}, "values": {"plasma_frequency_eV": 6.22, "rms_fermi_velocity_1e5_m_per_s": 9.74, "resistivity_times_mean_free_path_1e-16_ohm_m2": 13.1, "lowest_plasma_frequency_eV": 5.55, "highest_plasma_frequency_eV": 6.62, "resistivity_times_mean_free_path_along_best_axis_1e-16_ohm_m2": 11.9, "resistivity_times_mean_free_path_along_worst_axis_1e-16_ohm_m2": 15.5}, "ground_state": {"method": "r²SCAN", "program": "dft", "energy_above_hull_meV_per_atom": 62, "magnetic_order": "none"}, "notes_on_the_results": {"notes": ["The plasma frequency is 6.62 eV at 6° from [10−1], 6.44 along b and 5.55 at 3° from [101], with a root mean square of 6.22. On their own k-mesh, these sums have 0.29 states per eV and atom at the Fermi level.", "The resistivity times λ is 11.9 × 10⁻¹⁶ Ω m² at 6° from [10−1], 12.5 along b and 15.5 at 2° from [101], with a harmonic mean of 13.1."]}, "run_times": {"this_property": ["r²SCAN single point with band energies, 20 runs (12 atoms, 192 k-points): from 11 s (bands at 105 k-points) to 55 s (bands at 1,931 k-points) on 16 vCPUs, summing to 11 min.", "BoltzTraP2, band interpolation and Boltzmann transport, 4 runs (12 atoms, 7 bands): from 14 s (105 irreducible k-points) to 34 s (1,969 irreducible k-points) on 4 vCPUs (AMD EPYC), summing to 87 s.", "BoltzTraP2, band interpolation and Boltzmann transport, 2 runs (12 atoms, 7 bands): 2.3 min (5,473 irreducible k-points) and 13 min (15,445 irreducible k-points) on 32 vCPUs (AMD EPYC).", "Together these used 11 vCPU-hours."]}}